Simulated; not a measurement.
{"formula": "C15H18ClNO4S", "space_group": "P2_1", "property": "refractive index and optical absorption", "method": {"name": "r²SCAN+rVV10 by independent particles, moved to HSE06's gap, without excitons, local fields, phonons or spin–orbit coupling", "program": "dft", "known_error": "In our tests on three crystals of molecules or rare-gas atoms the refractive index was 6 to 9% too high, partly because their relaxed cells are denser than the measured ones."}, "notes": ["Local fields, which are strong in a molecule or a molecular ion, would lower the index most along its bonds, and can halve the birefringence, though they hardly changed a carbonate's.", "The onsets rest on HSE06's gap, which is too narrow in such crystals, and leave out excitons, which lower a real edge and so take back much of that error, or reverse it. In our two tests, that gap lay 0.3 and 0.4 eV above the measured edge of absorption.", "Coordinates of k are in the reciprocal axes of the conventional cell.", "The remaining notes are on the crystal's structure and ground state.", "In a crystal of molecules, the gap in r²SCAN+rVV10 was typically 35 to 45% narrower than by G₀W₀ in our tests."], "structure": {"cell": {"a": 6.254, "b": 10.529, "c": 12.053, "beta": 93.85}, "sites": [["C", "2a", -0.0127, 0.0073, 0.3702], ["C", "2a", 0.0304, 0.0132, 0.0148], ["C", "2a", 0.0199, 0.1372, 0.3838], ["C", "2a", 0.1437, 0.9351, 0.3231], ["C", "2a", 0.211, 0.4915, -0.0095], ["C", "2a", 0.2062, 0.194, 0.3507], ["C", "2a", 0.2208, 0.3987, 0.1761], ["C", "2a", 0.2412, 0.3331, 0.372], ["C", "2a", 0.2755, 0.3732, 0.9289], ["C", "2a", 0.2971, 0.9608, 0.7299], ["C", "2a", 0.3302, 0.9906, 0.2887], ["C", "2a", 0.3228, 0.6084, 0.949], ["C", "2a", 0.3607, 0.1202, 0.3032], ["C", "2a", 0.4845, 0.5, 0.3079], ["C", "2a", 0.4943, 0.5146, 0.4339], ["H", "2a", 0.0706, 0.0777, 0.9482], ["H", "2a", 0.0797, 0.0582, 0.094], ["H", "2a", 0.1014, 0.6947, 0.5798], ["H", "2a", 0.1193, 0.9252, 1.0071], ["H", "2a", 0.0934, 0.3761, 0.3984], ["H", "2a", 0.1574, 0.4619, 0.6045], ["H", "2a", 0.2002, 0.2888, 0.9609], ["H", "2a", 0.1483, 0.8373, 0.8092], ["H", "2a", 0.2243, 0.3826, 0.841], ["H", "2a", 0.2763, 0.6928, -0.0059], ["H", "2a", 0.2744, 0.6221, 0.8612], ["H", "2a", 0.368, 0.578, 0.4589], ["H", "2a", 0.3501, 0.0497, 0.5339], ["H", "2a", 0.4494, 0.3616, 0.9371], ["H", "2a", 0.449, 0.9327, 0.2513], ["H", "2a", 0.445, 0.5912, 0.2685], ["H", "2a", 0.5048, 0.1654, 0.277], ["H", "2a", 0.4968, 0.5979, 0.9585], ["O", "2a", 0.0795, 0.3204, 0.1494], ["O", "2a", 0.1394, 0.026, 0.7086], ["O", "2a", 0.2995, 0.4827, 0.1074], ["O", "2a", 0.298, 0.8531, 0.7857], ["N", "2a", 0.3169, 0.4076, 0.2795], ["S", "2a", 0.452, 0.3546, 0.4832], ["Cl", "2a", 0.101, 0.7732, 0.3062]], "relaxed_in": "r²SCAN+rVV10", "starting_structure": "a measured one from the Crystallography Open Database"}, "values": {"refractive_index_at_long_wavelengths": 1.68, "electronic_permittivity": 2.81, "refractive_index_at_589_nm": 1.7, "refractive_index_at_589_nm_by_polarisation": {"at 15° from c": 1.62, "at 11° from a": 1.7, "along b": 1.78}, "birefringence_at_long_wavelengths": 0.141, "birefringence_at_589_nm": 0.16, "abbe_number": 34, "onset_of_direct_absorption_at_1_per_μm_eV": 5.01, "onset_above_band_gap_eV": 0.05, "onset_of_direct_absorption_at_10_per_μm_eV": 5.06, "direct_absorption_at_589_nm_per_μm": 0, "efficiency_of_an_ideal_solar_cell_0.5_μm_thick_by_direct_absorption_percent": 0.0}, "ground_state": {"method": "r²SCAN+rVV10", "program": "dft", "energy_above_hull_meV_per_atom": 191, "magnetic_order": "none"}, "notes_on_the_results": {"notes": ["Every transition is moved up by 0.94 eV, which makes the least direct gap 4.97 eV, as in HSE06. That is also its band gap, to within 0.02 eV.", "The transition across r²SCAN+rVV10's least direct gap, at the zone-boundary point k = (0.5, 0, 0), is weak: its Kane energy 2|p|²/m is 0.06 eV, as a mean over polarisations. The first transition at that point whose mean Kane energy is 1 eV or more lies 0.49 eV higher. But absorption is strong just above that gap, so the transition across the least direct gap doesn't describe the edge.", "Some polarisation reaches 1 per μm at 4.97 eV, and at 5.14 eV all of them do, a spread of 0.18 eV. The first polarisation lies at 17° from a and the last at 23° from c, 81° apart.", "Up to 12 eV, the mean ε₂, smoothed by 0.1 eV, has 5 peaks, of which the lowest in energy and the most prominent are 2.5 at 5.5 eV, 2.5 at 6.4 eV, 1.7 at 7.9 eV and 2.6 at 10.4 eV.", "The remaining notes are on the crystal's structure and ground state.", "Its volume ends 7% smaller than in the measured structure from which it began. The calculation leaves out thermal and zero-point expansion."]}, "run_times": {"this_property": ["HSE06 single point with band energies (80 atoms, 12 k-points, bands at 6 k-points): 53 s on 32 vCPUs (Intel Xeon).", "r²SCAN+rVV10 single point with independent-particle optics (80 atoms, 24 k-points, 12-point k-mesh for the optics, 312 bands, k·p interpolation between the k-points): 1.7 min on 16 vCPUs (Intel Xeon).", "r²SCAN+rVV10 single point with independent-particle optics (80 atoms, 24 k-points, 1 k-point for the optics, 120 empty bands): 62 s on 16 vCPUs (Intel Xeon).", "Together these used 73 vCPU-minutes."]}}